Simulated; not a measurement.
{"series": "added HX (2.0 per nm², or 1/2 for each (1×1) cell of the unreconstructed face), on bare InP(110)", "what_changes": "the halogen X", "about": "These values are gathered from the members' own records, and the series may have further members that aren't given here. A pair of members is compared in the methods that have both. The methods disagree on it if two put it in opposite orders, each by more than any stated margin, and it's otherwise too close to tell if one is within that margin. Signs are counted likewise. A percentage is null where the mean size is within the margin. Agreement between methods doesn't show that they're right.", "quantities": [{"quantity": "the mean energy of HX(g) → HX(surface, split or whole), in eV", "methods_and_checks": ["r²SCAN+rVV10, on the lowest structures that a search on learned potentials and DFT's relaxations found. A mean or a change counts from the starting surface. RPBE, rev-vdW-DF2 and HSE06 are single points on the r²SCAN+rVV10 structures and lattice, and of those only rev-vdW-DF2 has dispersion. The cell keeps the untreated lattice, so a modified layer can be strained. Energies have no zero-point, thermal or spin–orbit terms, and none is a barrier. Against measurements, r²SCAN+rVV10 overbound atoms on metals by a mean 12% of their bonds (28% for halogens), where RPBE erred by 5%, and its shifts of levels were off by 38%. Both missed our marks. No binding energy was checked on a semiconductor."], "members": [{"member": "F", "note": "Back bonds broken in the cell: 2. Added atoms that lie beneath a neighbour: 3. Atoms other than H, N, O, S and halogens that lie over 1.2 Å from the starting places that they best match: 2 P (up to 2.3 Å). Still whole: 0 of the 3 HF.", "r²SCAN+rVV10": -1.19, "RPBE": -0.68, "rev-vdW-DF2": -0.97, "HSE06": -0.85}, {"member": "Cl", "note": "The added atoms lie on the surface, and break none of its back bonds. Still whole: 0 of the 3 HCl.", "r²SCAN+rVV10": -1.66, "RPBE": -1.09, "rev-vdW-DF2": -1.47, "HSE06": -1.41}, {"member": "Br", "note": "The added atoms lie on the surface, and break none of its back bonds. Still whole: 0 of the 3 HBr.", "r²SCAN+rVV10": -1.87, "RPBE": -1.25, "rev-vdW-DF2": -1.67, "HSE06": -1.61}], "agreement": {"margin": 0.03, "all methods": {"on_each_member's_sign": {"agree": 3, "disagree": 0}, "on_each_pair's_order": {"agree": 3, "disagree": 0}}, "RPBE against r²SCAN+rVV10": {"on_each_member's_sign": {"agree": 3, "disagree": 0}, "on_each_pair's_order": {"agree": 3, "disagree": 0}, "mean_difference": 0.567, "mean_absolute_difference_as_percent_of_the_mean_size": 36.0, "mean_absolute_difference_in_changes_between_members_as_percent_of_their_mean_size": 16.2}, "rev-vdW-DF2 against r²SCAN+rVV10": {"on_each_member's_sign": {"agree": 3, "disagree": 0}, "on_each_pair's_order": {"agree": 3, "disagree": 0}, "mean_difference": 0.203, "mean_absolute_difference_as_percent_of_the_mean_size": 12.9, "mean_absolute_difference_in_changes_between_members_as_percent_of_their_mean_size": 4.4}, "HSE06 against r²SCAN+rVV10": {"on_each_member's_sign": {"agree": 3, "disagree": 0}, "on_each_pair's_order": {"agree": 3, "disagree": 0}, "mean_difference": 0.283, "mean_absolute_difference_as_percent_of_the_mean_size": 18.0, "mean_absolute_difference_in_changes_between_members_as_percent_of_their_mean_size": 13.2}}}, {"quantity": "the rise of the vacuum level over the slab's inside, in eV", "methods_and_checks": [{"for": ["F"], "about": "r²SCAN+rVV10, on the lowest structures that a search on learned potentials and DFT's relaxations found. A mean or a change counts from the starting surface. RPBE, rev-vdW-DF2 and HSE06 are single points on the r²SCAN+rVV10 structures and lattice, and of those only rev-vdW-DF2 has dispersion. The cell keeps the untreated lattice, so a modified layer can be strained. Energies have no zero-point, thermal or spin–orbit terms, and none is a barrier. Against measurements, r²SCAN+rVV10 overbound atoms on metals by a mean 12% of their bonds (28% for halogens), where RPBE erred by 5%, and its shifts of levels were off by 38%. Both missed our marks. No binding energy was checked on a semiconductor. A rebuilt layer's shift of levels depends on the structure that its search ended in, which all the methods share. In 76 such layers a second search moved it by a mean 22% (0.24 eV) in r²SCAN+rVV10, and by up to 2 eV, with a change of sign. It moved 78 plain overlayers' shifts by a mean 4%, and seven of those by 0.05 to 0.5 eV."}, {"for": ["Cl", "Br"], "about": "r²SCAN+rVV10, on the lowest structures that a search on learned potentials and DFT's relaxations found. A mean or a change counts from the starting surface. RPBE, rev-vdW-DF2 and HSE06 are single points on the r²SCAN+rVV10 structures and lattice, and of those only rev-vdW-DF2 has dispersion. The cell keeps the untreated lattice, so a modified layer can be strained. Energies have no zero-point, thermal or spin–orbit terms, and none is a barrier. Against measurements, r²SCAN+rVV10 overbound atoms on metals by a mean 12% of their bonds (28% for halogens), where RPBE erred by 5%, and its shifts of levels were off by 38%. Both missed our marks. No binding energy was checked on a semiconductor."}], "members": [{"member": "F", "r²SCAN+rVV10": -0.17, "RPBE": -0.14, "rev-vdW-DF2": -0.16, "HSE06": -0.15}, {"member": "Cl", "r²SCAN+rVV10": 0.73, "RPBE": 0.75, "rev-vdW-DF2": 0.74, "HSE06": 0.78}, {"member": "Br", "r²SCAN+rVV10": 0.71, "RPBE": 0.72, "rev-vdW-DF2": 0.7, "HSE06": 0.75}], "agreement": {"margin": 0.03, "all methods": {"on_each_member's_sign": {"agree": 3, "disagree": 0}, "on_each_pair's_order": {"agree": 2, "disagree": 0, "too_close_to_tell": 1}}, "RPBE against r²SCAN+rVV10": {"on_each_member's_sign": {"agree": 3, "disagree": 0}, "on_each_pair's_order": {"agree": 2, "disagree": 0, "too_close_to_tell": 1}, "mean_difference": 0.02, "mean_absolute_difference_as_percent_of_the_mean_size": 3.7, "mean_absolute_difference_in_changes_between_members_as_percent_of_their_mean_size": 2.2}, "rev-vdW-DF2 against r²SCAN+rVV10": {"on_each_member's_sign": {"agree": 3, "disagree": 0}, "on_each_pair's_order": {"agree": 2, "disagree": 0, "too_close_to_tell": 1}, "mean_difference": 0.00333, "mean_absolute_difference_as_percent_of_the_mean_size": 1.9, "mean_absolute_difference_in_changes_between_members_as_percent_of_their_mean_size": 2.2}, "HSE06 against r²SCAN+rVV10": {"on_each_member's_sign": {"agree": 3, "disagree": 0}, "on_each_pair's_order": {"agree": 2, "disagree": 0, "too_close_to_tell": 1}, "mean_difference": 0.0367, "mean_absolute_difference_as_percent_of_the_mean_size": 6.8, "mean_absolute_difference_in_changes_between_members_as_percent_of_their_mean_size": 3.3}}}, {"quantity": "the energy to take off InX₃(g), in eV", "methods_and_checks": ["r²SCAN+rVV10. Each value is one local removal from the lowest structure that a search found, with ligands from within 5 Å. What stays behind was only relaxed, so a value is an upper bound, and can jump by several eV between members with the atom that was within reach and how well its hole heals. All the methods share those structures, so their agreement doesn't make such a jump a trend in etching. None has been checked against a measurement. RPBE, rev-vdW-DF2 and HSE06 are single points on the r²SCAN+rVV10 structures and lattice, and of those only rev-vdW-DF2 has dispersion. The cell keeps the untreated lattice, so a modified layer can be strained. Energies have no zero-point, thermal or spin–orbit terms, and none is a barrier."], "members": [{"member": "F", "note": "Bonds cut: 3 In–P and 5 In–F. It had 1 of its 3 ligands, and took 2 from other atoms. With the rest in its lowest known form it would be 4.38 eV in r²SCAN+rVV10.", "r²SCAN+rVV10": 4.51, "RPBE": 2.98, "rev-vdW-DF2": 3.86, "HSE06": 3.74}, {"member": "Cl", "note": "Bonds cut: 3 In–P and 2 In–Cl. It had 1 of its 3 ligands, and took 2 from other atoms.", "r²SCAN+rVV10": 3.94, "RPBE": 2.35, "rev-vdW-DF2": 3.44, "HSE06": 3.26}, {"member": "Br", "note": "Bonds cut: 3 In–P and 2 In–Br. It had 1 of its 3 ligands, and took 2 from other atoms.", "r²SCAN+rVV10": 3.92, "RPBE": 2.19, "rev-vdW-DF2": 3.4, "HSE06": 3.18}], "agreement": {"margin": 0.03, "all methods": {"on_each_member's_sign": {"agree": 3, "disagree": 0}, "on_each_pair's_order": {"agree": 2, "disagree": 0, "too_close_to_tell": 1}}, "RPBE against r²SCAN+rVV10": {"on_each_member's_sign": {"agree": 3, "disagree": 0}, "on_each_pair's_order": {"agree": 2, "disagree": 0, "too_close_to_tell": 1}, "mean_difference": -1.62, "mean_absolute_difference_as_percent_of_the_mean_size": 39.2, "mean_absolute_difference_in_changes_between_members_as_percent_of_their_mean_size": 33.9}, "rev-vdW-DF2 against r²SCAN+rVV10": {"on_each_member's_sign": {"agree": 3, "disagree": 0}, "on_each_pair's_order": {"agree": 2, "disagree": 0, "too_close_to_tell": 1}, "mean_difference": -0.557, "mean_absolute_difference_as_percent_of_the_mean_size": 13.5, "mean_absolute_difference_in_changes_between_members_as_percent_of_their_mean_size": 25.4}, "HSE06 against r²SCAN+rVV10": {"on_each_member's_sign": {"agree": 3, "disagree": 0}, "on_each_pair's_order": {"agree": 2, "disagree": 0, "too_close_to_tell": 1}, "mean_difference": -0.73, "mean_absolute_difference_as_percent_of_the_mean_size": 17.7, "mean_absolute_difference_in_changes_between_members_as_percent_of_their_mean_size": 15.3}}}, {"quantity": "the energy to take off InX(g), in eV", "methods_and_checks": ["r²SCAN+rVV10. Each value is one local removal from the lowest structure that a search found, with ligands from within 5 Å. What stays behind was only relaxed, so a value is an upper bound, and can jump by several eV between members with the atom that was within reach and how well its hole heals. All the methods share those structures, so their agreement doesn't make such a jump a trend in etching. None has been checked against a measurement. RPBE, rev-vdW-DF2 and HSE06 are single points on the r²SCAN+rVV10 structures and lattice, and of those only rev-vdW-DF2 has dispersion. The cell keeps the untreated lattice, so a modified layer can be strained. Energies have no zero-point, thermal or spin–orbit terms, and none is a barrier."], "members": [{"member": "Cl", "note": "Bonds cut: 3 In–P. It had 1 of its 1 ligand already.", "r²SCAN+rVV10": 3.11, "RPBE": 1.62, "rev-vdW-DF2": 2.33, "HSE06": 2.66}, {"member": "Br", "note": "Bonds cut: 3 In–P. It had 1 of its 1 ligand already.", "r²SCAN+rVV10": 3.12, "RPBE": 1.59, "rev-vdW-DF2": 2.35, "HSE06": 2.66}], "agreement": {"margin": 0.03, "all methods": {"on_each_member's_sign": {"agree": 2, "disagree": 0}, "on_each_pair's_order": {"agree": 0, "disagree": 0, "too_close_to_tell": 1}}, "RPBE against r²SCAN+rVV10": {"on_each_member's_sign": {"agree": 2, "disagree": 0}, "on_each_pair's_order": {"agree": 0, "disagree": 0, "too_close_to_tell": 1}, "mean_difference": -1.51, "mean_absolute_difference_as_percent_of_the_mean_size": 48.5, "mean_absolute_difference_in_changes_between_members_as_percent_of_their_mean_size": null}, "rev-vdW-DF2 against r²SCAN+rVV10": {"on_each_member's_sign": {"agree": 2, "disagree": 0}, "on_each_pair's_order": {"agree": 0, "disagree": 0, "too_close_to_tell": 1}, "mean_difference": -0.775, "mean_absolute_difference_as_percent_of_the_mean_size": 24.9, "mean_absolute_difference_in_changes_between_members_as_percent_of_their_mean_size": null}, "HSE06 against r²SCAN+rVV10": {"on_each_member's_sign": {"agree": 2, "disagree": 0}, "on_each_pair's_order": {"agree": 0, "disagree": 0, "too_close_to_tell": 1}, "mean_difference": -0.455, "mean_absolute_difference_as_percent_of_the_mean_size": 14.6, "mean_absolute_difference_in_changes_between_members_as_percent_of_their_mean_size": null}}}, {"quantity": "the energy to take off PX₃(g), in eV", "methods_and_checks": ["r²SCAN+rVV10. Each value is one local removal from the lowest structure that a search found, with ligands from within 5 Å. What stays behind was only relaxed, so a value is an upper bound, and can jump by several eV between members with the atom that was within reach and how well its hole heals. All the methods share those structures, so their agreement doesn't make such a jump a trend in etching. None has been checked against a measurement. RPBE, rev-vdW-DF2 and HSE06 are single points on the r²SCAN+rVV10 structures and lattice, and of those only rev-vdW-DF2 has dispersion. The cell keeps the untreated lattice, so a modified layer can be strained. Energies have no zero-point, thermal or spin–orbit terms, and none is a barrier."], "members": [{"member": "Cl", "note": "Bonds cut: 3 In–P, 1 P–H and 3 In–Cl. It had none of its 3 ligands, and took 3 from other atoms. With the rest in its lowest known form it would be 5.01 eV in r²SCAN+rVV10.", "r²SCAN+rVV10": 5.74, "RPBE": 3.74, "rev-vdW-DF2": 4.61, "HSE06": 5.05}, {"member": "Br", "note": "Bonds cut: 3 In–P, 1 P–H and 3 In–Br. It had none of its 3 ligands, and took 3 from other atoms. With the rest in its lowest known form it would be 5.45 eV in r²SCAN+rVV10.", "r²SCAN+rVV10": 6.18, "RPBE": 3.98, "rev-vdW-DF2": 5.0, "HSE06": 5.45}], "agreement": {"margin": 0.03, "all methods": {"on_each_member's_sign": {"agree": 2, "disagree": 0}, "on_each_pair's_order": {"agree": 1, "disagree": 0}}, "RPBE against r²SCAN+rVV10": {"on_each_member's_sign": {"agree": 2, "disagree": 0}, "on_each_pair's_order": {"agree": 1, "disagree": 0}, "mean_difference": -2.1, "mean_absolute_difference_as_percent_of_the_mean_size": 35.2, "mean_absolute_difference_in_changes_between_members_as_percent_of_their_mean_size": 45.5}, "rev-vdW-DF2 against r²SCAN+rVV10": {"on_each_member's_sign": {"agree": 2, "disagree": 0}, "on_each_pair's_order": {"agree": 1, "disagree": 0}, "mean_difference": -1.15, "mean_absolute_difference_as_percent_of_the_mean_size": 19.4, "mean_absolute_difference_in_changes_between_members_as_percent_of_their_mean_size": 11.4}, "HSE06 against r²SCAN+rVV10": {"on_each_member's_sign": {"agree": 2, "disagree": 0}, "on_each_pair's_order": {"agree": 1, "disagree": 0}, "mean_difference": -0.71, "mean_absolute_difference_as_percent_of_the_mean_size": 11.9, "mean_absolute_difference_in_changes_between_members_as_percent_of_their_mean_size": 9.1}}}]}